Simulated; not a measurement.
{"formula": "Ba2NiRhIn4", "space_group": "Amm2", "property": "electric field gradients and quadrupole couplings", "method": {"name": "r²SCAN", "program": "our DFT code", "known_error": "In our tests on 74 crystals, 83 quadrupole couplings of various elements lay typically 10% from the measured ones, and within 25% four times in five, though small ones can be far off."}, "notes": ["The gradients are for atoms at rest. Vzz is the tensor's principal value of largest size. A coupling is the size of eQVzz/h, for the isotope's tabulated quadrupole moment Q (Stone, IAEA, INDC(NDS)-0833, 2021). A site's number counts its element's sites in the structure's order.", "Spin–orbit coupling is left out, which can move the gradients at and beside In. In our tests it moved some heavy elements' by next to nothing, and Bi's in Bi₂Se₃ by over half.", "The gradient at Ni is less sure than the known error says. In our repeats of gradients over 0.3 × 10²¹ V/m² that passed our other checks, our DFT code's and VASP's sizes differed by over a quarter at 17 of 48 sites of Ni and 12 of 44 of Ir, against 4% of all others."], "caution": "Some of these results are doubtful; see the notes after them.", "values": {"sites": {"Ba1": {"Vzz_1e21_V_per_m2": 9.18, "asymmetry": 0.34, "isotope": "137Ba", "quadrupole_coupling_size_MHz": 52.4, "highest_NQR_line_MHz": 26.7}, "Ba2": {"Vzz_1e21_V_per_m2": 9.18, "asymmetry": 0.68, "isotope": "137Ba", "quadrupole_coupling_size_MHz": 52.4, "highest_NQR_line_MHz": 28.1}, "Ni": {"Vzz_1e21_V_per_m2": 2.77, "asymmetry": 0.61, "isotope": "61Ni", "quadrupole_coupling_size_MHz": 10.9, "highest_NQR_line_MHz": 5.76}, "Rh": {"Vzz_1e21_V_per_m2": 7.19, "asymmetry": 0.1}, "In1": {"Vzz_1e21_V_per_m2": 9.43, "asymmetry": 0.08, "Vzz_axis": "at 71° to its shortest bond (to Ni)", "isotope": "115In", "quadrupole_coupling_size_MHz": 176, "highest_NQR_line_MHz": 29.3}, "In2": {"Vzz_1e21_V_per_m2": 11.1, "asymmetry": 0.17, "Vzz_axis": "at 67° to its shortest bond (to Ni)", "isotope": "115In", "quadrupole_coupling_size_MHz": 207, "highest_NQR_line_MHz": 34.3}}}, "structure": {"cell": {"a": 7.897, "b": 4.504, "c": 11.721}, "sites": [["Ba", "2a", 0, 0, 0], ["Ba", "2b", 0.5, 0, 0.0907], ["Ni", "2a", 0, 0, 0.2653], ["Rh", "2b", 0.5, 0, 0.8285], ["In", "4c", 0.1891, 0, 0.7157], ["In", "4c", 0.3025, 0, 0.3716]], "relaxed_in": "r²SCAN", "starting_structure": "a calculated one from the Open Quantum Materials Database"}, "ground_state": {"method": "r²SCAN", "program": "our DFT code", "energy_above_hull_meV_per_atom": 48, "magnetic_order": "none"}, "notes_on_the_results": {"notes": ["By Löwdin's projections, In1's p orbital along the axis of Vzz holds 0.68 electrons, and the two across it 0.74 each on average; In2's p orbital along the axis of Vzz holds 0.66 electrons, and the two across it 0.71 each on average. These counts move charge from anions to cations, so they compare only between sites with like neighbours, and to about 0.03 electron. In our tests an imbalance of under 0.2 electron followed the gradient poorly.", "At Ba1, Ba2, Ni and Rh, a coarser mesh of k-points may change the gradient by up to a quarter, or by 0.04 × 10²¹ V/m² where it is small."]}, "run_times": {"this_property": ["Our DFT code, r²SCAN single point with electric field gradients, 2 runs (8 atoms): 23 s (864 k-points) and 37 s (1,944 k-points) on 16 vCPUs (AMD EPYC).", "Our DFT code, r²SCAN single point (8 atoms, 540 k-points): 63 s on 4 vCPUs (AMD EPYC).", "Together these used 20 vCPU-minutes."]}}